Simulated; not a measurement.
{"title": "COF₂ breaking the Si–O back bond of (*O)₃SiF, on α-cristobalite SiO₂(101) with 4.9 F per nm²", "sort": "cleavage of a back bond", "process": "chemical etching, by neutral molecules or atoms in a vacuum, with no ions, light or solvent", "equation": "(*O)₃SiF + COF₂(g) → (*O)₂SiF₂ + *OCOF", "notation": "A star marks an atom that is bound to the rest of the solid, a dot a dangling bond, and (g) one molecule or atom in the gas.", "surface": "α-cristobalite SiO₂(101) with 4.9 F per nm².", "molecules": ["COF₂, carbonyl fluoride"], "series": [{"series": "A molecule breaks one of a surface atom's bonds (the proton's relay: none; the surface: α-cristobalite SiO₂(101) with 4.9 F per nm²; the site: 1; the bond: to *O (a back bond); the atom's end groups: F; the atom's bonds to the solid: 3)", "what_changes": "the etchant", "here": "COF₂"}, {"series": "A molecule breaks one of a surface atom's bonds (the etchant: COF₂; the proton's relay: none; the atom's end groups: F; the atom's bonds to the solid: 3; the kind of bond: one to the solid)", "what_changes": "the surface and its site", "here": "α-cristobalite SiO₂(101) with 4.9 F per nm²; site 1; (*O)₃SiF; bond to *O (a back bond)"}, {"series": "A molecule breaks one of a surface atom's bonds (the etchant: COF₂; the proton's relay: none; the surface: α-cristobalite SiO₂(101) with 4.9 F per nm²; the site: 1; the atom's end groups at first: F; the kind of bond: one to the solid; the earlier steps' gas: HF)", "what_changes": "the number of earlier steps on that atom", "here": "0, (*O)₃SiF, bond to *O (a back bond)"}], "method": {"slab": "The slab was cut from the bulk crystal, with two sheets of tetrahedra. Its lowest layers are held at the bulk's places, and their cut bonds are capped with H. Its top was annealed with the learned potential PET-MAD-S 1.6, and r²SCAN+rVV10 then chose among several forms. For this record DFT relaxed all but the 40 held atoms of the slab's 104 (Si₃₂H₈O₅₆F₈), in a periodic cell of 12.86 by 12.86 Å at 99° (1.63 nm²) that is 25 Å high. The cell's sides and the held atoms' places were set beforehand, with our DFT code, another plane-wave PAW code.", "dft": "Plane-wave PAW DFT in VASP 6.6.1, with a cutoff of 500 eV, the Γ point alone, Gaussian smearing of 0.01 eV and a dipole correction. Each gas is one molecule in a box, at the same cutoff. The PAW datasets are VASP's C_GW_new, F_GW_new, H_GW, O_GW_new and Si, whose projectors are applied in real space on slabs. Structures were converged on r²SCAN+rVV10's own forces, to 0.03 eV/Å unless a doubt says otherwise, by our optimiser, in which a learned potential only chooses the next point. Each energy is then a single point from a fresh start, with its total moment held at a whole number. Where a closed shell on a slab had orbitals that polarise easily, or a narrow gap, a start with opposed moments was tried too, and a triplet if that won, if the gap was narrow or, in r²SCAN+rVV10, if one atom had filled and empty levels close together. A molecule with a small gap was tried at other total moments. Other methods began from r²SCAN+rVV10's moments, and on a slab kept an open shell's total. The lowest state is given, and that search can miss a lower one. The values in HSE06-D3(BJ), rev-vdW-DF2 and RPBE are such single points on r²SCAN+rVV10's structures, and not those methods' own minima or saddles. RPBE has no dispersion term, so can put a state that dispersion binds, as it does a large adsorbed molecule, far too high. Short launches in RPBE start each run, seed its spins, and print the charges of r²SCAN+rVV10's orbitals, which they then hold still. Their energies and forces, of which VASP can warn, aren't used. HSE06's exact exchange is on VASP's coarser grid (PRECFOCK = Fast), which by an estimate puts about 1% of such cases off by 0.02 to 0.05 eV, or over 10% of a small value.", "search": "Paths were searched with the potential PET-MAD (PET-MAD-S 1.6, learned from r²SCAN without spin), with D3(BJ) added. From 3 choices of reacting atoms it relaxed 112 poses with the bonds half made, tried to climb from 16 of them to saddles, and drove the bonds from 10 other starts, and found 10 paths, repeats included. 4 of the lowest paths were then tried in DFT. The record gives one that runs downhill from the gas if there is one, and otherwise the lowest, preferring those without side reactions. Each saddle has a negative curvature in DFT, and was followed down on both sides. A lower path, or another reaction altogether, may exist. Any barrier between the gas and the path's start wasn't searched for in DFT. Beside those counts, a second search from 39 new starts, with another learned potential, offered DFT one further path. The path that is given came from it. The lowest product was also sought by a second search, from new starts.", "clusters": "A value “on a cluster” is the slab's in HSE06-D3(BJ), plus the named method's less HSE06-D3(BJ)'s on CH5F3O4Si2, which is cut from each structure around the reacting atoms, with H on its 5 cut bonds. A gas is its own cluster. Those runs are PySCF's, all-electron and scalar-relativistic (X2C), with density fitting and no counterpoise correction. The functionals are in x2c-TZVPPall with added diffuse functions, and the VV10 and rVV10 terms are evaluated on densities that were converged without them. CCSD(T) is on restricted Hartree–Fock orbitals in x2c-TZVPPall, with a frozen core, and without the empty natural orbitals that MP2 and HSE06 hardly fill. MP2 adds those orbitals and the step to x2c-QZVPPall with diffuse functions, without extrapolating. Whatever the cluster leaves out, such as most of a molecule's binding by dispersion, stays the hybrid's. As a test of the cut, the change from r²SCAN+rVV10 to HSE06-D3(BJ) in the barrier differs by 0.01 eV between cluster and slab, or 0% of that value. In six steps of deposition, ωB97M-V's values on a cluster lay a mean 0.07 eV (6%) from its values on the whole slab in our DFT code, mostly binding more, and 0.19 eV (25%) for one adsorption.", "zero_point_terms": "They are harmonic, from the vibrations of 10 atoms at and around the reacting bonds, with all the others held. DFT's are from central differences of 0.03 Å, which soften the turning of an X–H, so that a free H₂'s or HF's reads up to about 200i cm⁻¹. "}, "known_errors": ["Where 17 saddles from the same search were set against experiments, mostly for small molecules on silicon and metals, r²SCAN+rVV10's energy from the gas was off by 0.38 eV on average (70% of their mean size), and too low in 16. Against seven measured activation energies of eliminations from silanes, halodisilanes and germanes in the gas, r²SCAN+rVV10 with zero-point terms was off by 0.18 eV on average (8%), and missed our mark on the changes between like reactions (0.28 eV off, or about 100% of their mean size). On those molecules ωB97M-V (7%) and CCSD(T) (5%) met our marks. The highest step of one atom's removal didn't predict the measured activation energies of eight whole etches of Si and SiO₂, and missed our mark. Three of those, all by halogens or their atoms, had a stage for which no path to a stable product was found, and the other five were off by 0.8 eV on average (about 80%). These checks, and any counts of repeated searches, are from calculations in our DFT code, another code. The quickest 26 of 28 steps that were searched afresh in both codes had the same sort of outcome, though in one a search found only a part of the path. Their r²SCAN+rVV10 barriers and other energies differed by a mean 0.018 eV (under 2%), and by at most 0.05 eV but for two reaction energies (0.13 and 0.28 eV), whose searches probably found different products. The other 2 weren't compared.", "In a random 44 steps with a whole barrier, a harder search from another seed moved that by a mean 0.04 eV (3%), and lowered no highest saddle by over 0.05 eV, but in two it found only a barrier 0.3 or 0.5 eV (5 or 48%) higher. Of eight with a partial or stray path, it lowered one by 1.05 eV (75% of those barriers' mean). Of 11 with no barrier, it gave a saddle in one. ", "Energies are electronic ones, extrapolated to no smearing, with no zero-point, thermal or entropy terms and no spin–orbit coupling. They hold for this slab and coverage, and the slab's size wasn't varied for this case."], "reacting_bonds": {"mechanism_searched": "The reacting Si atom gains F, and the O atom from which it parts gains COF.", "site_and_mechanism": "directly", "bonds_to_form": ["Si81–F107", "O85–C105"], "bonds_to_break": ["F107–C105", "Si81–O85"]}, "outcome": "One saddle was found on the path.", "values": [{"quantity": "barrier", "definition": "The energy of the saddle less that of the adsorbed complex. The path itself starts 0.04 eV above the latter, and no barrier between those two was calculated.", "eV": {"r²SCAN+rVV10": 1.88, "CCSD(T) on a cluster": 2.22, "HSE06-D3(BJ)": 2.15, "rev-vdW-DF2": 1.79, "RPBE": 2.22, "ωB97M-V on a cluster": 2.09}, "agreement": "The slab's 3 methods with dispersion span 0.36 eV, or 19% of r²SCAN+rVV10's value.", "zero_point_term_to_add_eV": {"r²SCAN+rVV10": -0.01}}, {"quantity": "saddle's energy from the gas", "definition": "The energy of the saddle less that of the reactants apart. It's negative where the saddle lies below the gas's level.", "eV": {"r²SCAN+rVV10": 1.56, "CCSD(T) on a cluster": 1.97, "HSE06-D3(BJ)": 1.9, "rev-vdW-DF2": 1.55, "RPBE": 2.35, "ωB97M-V on a cluster": 1.85}, "agreement": "The slab's 3 methods with dispersion agree on the sign, and span 0.35 eV, or 22% of r²SCAN+rVV10's value. RPBE, without dispersion, has the same sign as r²SCAN+rVV10.", "zero_point_term_to_add_eV": {"r²SCAN+rVV10": 0.0}}, {"quantity": "reverse barrier", "definition": "The energy of the saddle less that of the path's end.", "eV": {"r²SCAN+rVV10": 1.41, "CCSD(T) on a cluster": 1.69, "HSE06-D3(BJ)": 1.55, "rev-vdW-DF2": 1.21, "RPBE": 1.23, "ωB97M-V on a cluster": 1.55}, "agreement": "The slab's 3 methods with dispersion span 0.34 eV, or 24% of r²SCAN+rVV10's value.", "zero_point_term_to_add_eV": {"r²SCAN+rVV10": -0.04}}, {"quantity": "largest rise", "definition": "Each method's own largest rise from one state to a later one, between the reactants and the products, among the states that it calculated. In r²SCAN+rVV10 it's from the adsorbed complex to the saddle.", "eV": {"r²SCAN+rVV10": 1.88, "CCSD(T) on a cluster": 2.22, "HSE06-D3(BJ)": 2.15, "rev-vdW-DF2": 1.79, "RPBE": 2.35, "ωB97M-V on a cluster": 2.09}, "agreement": "The slab's 3 methods with dispersion span 0.36 eV, or 19% of r²SCAN+rVV10's value.", "zero_point_term_to_add_eV": {"r²SCAN+rVV10": -0.01}}, {"quantity": "adsorption energy", "definition": "The energy of the adsorbed complex less that of the reactants apart. It's negative where the gas binds, before it reacts. Only places near the reacting sites were searched.", "eV": {"r²SCAN+rVV10": -0.32, "CCSD(T) on a cluster": -0.24, "HSE06-D3(BJ)": -0.24, "rev-vdW-DF2": -0.24, "RPBE": 0.12, "ωB97M-V on a cluster": -0.25}, "agreement": "The slab's 3 methods with dispersion agree on the sign, and span 0.08 eV, or 25% of r²SCAN+rVV10's value. RPBE, without dispersion, has the opposite sign to r²SCAN+rVV10.", "zero_point_term_to_add_eV": {"r²SCAN+rVV10": 0.02}}, {"quantity": "reaction energy", "definition": "The energy of the path's end less that of the reactants apart. It's negative where the step releases energy. The product is the minimum in which this path ends, and may not be the lowest.", "eV": {"r²SCAN+rVV10": 0.15, "CCSD(T) on a cluster": 0.28, "HSE06-D3(BJ)": 0.35, "rev-vdW-DF2": 0.34, "RPBE": 1.12, "ωB97M-V on a cluster": 0.3}, "agreement": "The slab's 3 methods with dispersion agree on the sign, and span 0.20 eV, or 133% of r²SCAN+rVV10's value. RPBE, without dispersion, has the same sign as r²SCAN+rVV10.", "zero_point_term_to_add_eV": {"r²SCAN+rVV10": 0.04}}, {"quantity": "reaction energy to the lowest product found", "definition": "The same equation's energy, to the lowest product of a separate search over sites and conformers, which a learned potential proposed and DFT relaxed. No path to that product was calculated. This case's series take this value. Its route or site: directly. In it Si81 is bonded to F107, F101, O57 and O78; O85 is bonded to C105 and Si61; C105 is bonded to O106, F108 and O85; F107 is bonded to Si81.", "eV": {"r²SCAN+rVV10": 0.1, "HSE06-D3(BJ)": 0.31, "rev-vdW-DF2": 0.28, "RPBE": 1.06}, "agreement": "The slab's 3 methods with dispersion agree on the sign, and span 0.21 eV. RPBE, without dispersion, has the same sign as r²SCAN+rVV10."}], "rate_constants": {"about": "log₁₀ of rates in s⁻¹ over one saddle at one site, by harmonic transition-state theory. Each takes its method's energies, and r²SCAN+rVV10's quantum vibrations of the atoms that the zero-point terms cover, with those under 50 cm⁻¹ raised to that. The spread is that of the methods with dispersion. It isn't the whole error, since tunnelling, other paths, anharmonic motion and the other atoms' entropy are left out. None is given where a barrier is too low for the theory, or from a molecule that the method binds by under 3kT. They haven't been checked against measurements, and aren't rates of growth or etching.", "tables": [{"of": "From the gas over the saddle. It's for a free site and an ideal gas at 1 Torr, and holds while adsorbed molecules mostly desorb again. None is given where they would mostly fill the site.", "rates": [{"celsius": 25, "log10_per_second": {"r²SCAN+rVV10": -26.3, "CCSD(T) on a cluster": -33.2, "HSE06-D3(BJ)": -32.0, "rev-vdW-DF2": -26.1, "RPBE": -39.5, "ωB97M-V on a cluster": -31.1}, "spread_in_decades": 7.1}, {"celsius": 250, "log10_per_second": {"r²SCAN+rVV10": -14.7, "CCSD(T) on a cluster": -18.6, "HSE06-D3(BJ)": -18.0, "rev-vdW-DF2": -14.6, "RPBE": -22.2, "ωB97M-V on a cluster": -17.4}, "spread_in_decades": 4.0}, {"celsius": 600, "log10_per_second": {"r²SCAN+rVV10": -8.3, "CCSD(T) on a cluster": -10.7, "HSE06-D3(BJ)": -10.3, "rev-vdW-DF2": -8.2, "RPBE": -12.8, "ωB97M-V on a cluster": -9.9}, "spread_in_decades": 2.5}]}, {"of": "From the adsorbed complex over the saddle. The molecule can desorb instead, so this doesn't rank gases by how readily they react.", "rates": [{"celsius": 25, "log10_per_second": {"r²SCAN+rVV10": -20.7, "CCSD(T) on a cluster": -26.3, "HSE06-D3(BJ)": -25.1, "rev-vdW-DF2": -19.1, "RPBE": null, "ωB97M-V on a cluster": -24.2}, "spread_in_decades": 7.2}, {"celsius": 250, "log10_per_second": {"r²SCAN+rVV10": -7.3, "CCSD(T) on a cluster": -10.5, "HSE06-D3(BJ)": -9.8, "rev-vdW-DF2": -6.4, "RPBE": null, "ωB97M-V on a cluster": -9.3}, "spread_in_decades": 4.1}, {"celsius": 600, "log10_per_second": {"r²SCAN+rVV10": -0.1, "CCSD(T) on a cluster": -2.0, "HSE06-D3(BJ)": null, "rev-vdW-DF2": 0.4, "RPBE": null, "ωB97M-V on a cluster": -1.3}}]}, {"of": "Backwards from the path's end over the saddle.", "rates": [{"celsius": 25, "log10_per_second": {"r²SCAN+rVV10": -11.2, "CCSD(T) on a cluster": -15.9, "HSE06-D3(BJ)": -13.5, "rev-vdW-DF2": -7.8, "RPBE": -8.1, "ωB97M-V on a cluster": -13.5}, "spread_in_decades": 8.1}, {"celsius": 250, "log10_per_second": {"r²SCAN+rVV10": -1.2, "CCSD(T) on a cluster": -3.9, "HSE06-D3(BJ)": -2.5, "rev-vdW-DF2": 0.7, "RPBE": 0.6, "ωB97M-V on a cluster": -2.5}, "spread_in_decades": 4.6}, {"celsius": 600, "log10_per_second": {"r²SCAN+rVV10": 4.2, "CCSD(T) on a cluster": 2.5, "HSE06-D3(BJ)": 3.4, "rev-vdW-DF2": 5.3, "RPBE": 5.2, "ωB97M-V on a cluster": 3.4}, "spread_in_decades": 2.8}]}]}, "states": {"about": "All of these are r²SCAN+rVV10's, unless a key names another method. An atom's number is its place in the cell, and a bonded neighbour is any atom within about 1.3 times the sum of the covalent radii, which at a saddle can be a mere contact. Energies count from the surface before the step, with any arriving gas far away. An imaginary wavenumber is from DFT's curvature along a direction that the optimiser's model gave, so its size is roughly a lower limit. Stiff vibrations are the harmonic ones above 1300 cm⁻¹, of the atoms around the reacting bonds alone. A slab's gap and edges are those of the whole thin slab at its k-points, surface states and underside included, so they aren't the material's own. Where a molecule has no bound empty level, its LUMO is a state of its box. The dipole is the whole cell's, and is positive where its positive end is on top. Bader's charges are from VASP's smooth valence density, in basins that critic2 found, and in tests lay up to 0.23 e from those of our DFT code (about 6% of Si's, and 10% of H's). ", "in_order": [{"state": "the surface before the step", "is": "a minimum", "lengths_Å": {"Si81–O85": 1.61}, "bonded_neighbours_Å": {"Si81": "F101 1.57, O85 1.61, O78 1.61, O57 1.62", "O85": "Si81 1.61, Si61 1.61"}, "bader_charges_e": {"Si81": 3.26, "O85": -1.61}, "gap_eV": {"r²SCAN+rVV10": 7.07, "HSE06-D3(BJ)": 8.23}, "band_edges_from_the_vacuum_eV": {"r²SCAN+rVV10": {"highest_filled": -9.39, "lowest_empty": -2.32}, "HSE06-D3(BJ)": {"highest_filled": -10.3, "lowest_empty": -2.07}}, "dipole_e_Å": -1.08, "angles_deg": {"Si81–O85–Si61": 140}}, {"state": "the arriving gas", "is": "a molecule of COF₂", "lengths_Å": {"F107–C105": 1.32}, "stiff_vibrations_per_cm": [1967], "bonded_neighbours_Å": {"C105": "O106 1.17, F107 1.32, F108 1.32", "F107": "C105 1.32"}, "bader_charges_e": {"C105": 2.46, "F107": -0.65}, "homo_lumo_gap_eV": {"r²SCAN+rVV10": 7.49, "HSE06-D3(BJ)": 9.05}}, {"state": "the adsorbed complex", "is": "a minimum off the path, the lowest that was found with the gas whole, which may lie at another site", "energy_eV": -0.32, "lengths_Å": {"F107–C105": 1.31, "O106–Si83": 3.2, "O106–Si76": 3.42}, "stiff_vibrations_per_cm": [1939], "bonded_neighbours_Å": {"Si76": "F100 1.57, O70 1.61, O65 1.61, O52 1.61", "Si83": "F103 1.57, O87 1.60, O77 1.61, O59 1.62", "C105": "O106 1.18, F107 1.31, F108 1.31", "O106": "C105 1.18", "F107": "C105 1.31"}, "bader_charges_e": {"Si76": 3.26, "Si83": 3.26, "C105": 2.46, "O106": -1.17, "F107": -0.64, "sum over the atoms from the gas": 0.0}, "gap_eV": {"r²SCAN+rVV10": 7.05, "HSE06-D3(BJ)": 8.23}, "dipole_e_Å": -0.89}, {"state": "the path's start", "is": "a minimum", "energy_eV": -0.28, "lengths_Å": {"Si81–F107": 4.01, "O85–C105": 3.48, "F107–C105": 1.31, "Si81–O85": 1.6}}, {"state": "the saddle", "is": "a saddle", "energy_eV": 1.56, "lengths_Å": {"Si81–F107": 1.83, "O85–C105": 1.71, "F107–C105": 1.64, "Si81–O85": 1.78}, "angles_deg": {"C105–F107–Si81": 101, "O85–Si81–F107": 75, "F107–C105–O85": 82, "Si81–O85–C105": 101}, "imaginary_wavenumber_per_cm": 299, "stiff_vibrations_per_cm": [1977], "bonded_neighbours_Å": {"Si81": "F101 1.60, F107 1.83, O78 1.61, O57 1.65, O85 1.78", "O85": "Si61 1.68, Si81 1.78, C105 1.71", "C105": "O106 1.17, O85 1.71, F108 1.30, F107 1.64", "F107": "C105 1.64, Si81 1.83"}, "bader_charges_e": {"Si81": 3.27, "O85": -1.41, "C105": 2.25, "F107": -0.67, "sum over the atoms from the gas": -0.25}, "gap_eV": {"r²SCAN+rVV10": 6.94, "HSE06-D3(BJ)": 8.14}, "dipole_e_Å": -1.03}, {"state": "the path's end", "is": "a minimum", "energy_eV": 0.15, "lengths_Å": {"Si81–F107": 1.57, "O85–C105": 1.35, "F107–C105": 2.48, "Si81–O85": 2.81}, "stiff_vibrations_per_cm": [1914], "bonded_neighbours_Å": {"Si81": "F107 1.57, F101 1.57, O57 1.60, O78 1.61", "O85": "C105 1.35, Si61 1.64", "C105": "O106 1.18, O85 1.35, F108 1.33", "F107": "Si81 1.57"}, "bader_charges_e": {"Si81": 3.27, "O85": -1.4, "C105": 2.37, "F107": -0.82, "sum over the atoms from the gas": -0.26}, "gap_eV": {"r²SCAN+rVV10": 6.44, "HSE06-D3(BJ)": 7.74}, "dipole_e_Å": -1.24}]}, "structures": {"about": "Positions in Å of the reacting groups and the atoms that hold them, with the vacuum along +z. The minima and saddles are r²SCAN+rVV10's. The slab is periodic in its plane, so two bonded atoms may be printed a cell apart.", "the path's start": "O57 5.32 10.97 11.79; Si61 7.48 13.94 11.81; O78 3.90 13.08 12.36; Si81 5.19 12.23 12.79; O85 6.53 13.11 12.81; F101 4.97 11.73 14.27; C105 4.88 14.33 15.61; O106 5.01 14.94 14.61; F107 3.74 13.92 16.12; F108 5.84 13.95 16.42", "the saddle": "O57 5.59 11.39 11.58; Si61 7.43 14.02 11.81; O78 3.80 13.08 12.43; Si81 5.04 12.17 12.93; O85 6.41 13.30 12.94; F101 4.57 10.85 13.69; C105 6.23 14.03 14.48; O106 5.84 15.13 14.52; F107 5.07 12.87 14.62; F108 7.21 13.46 15.13", "the path's end": "O57 5.42 11.09 11.79; Si61 7.60 14.15 11.73; O78 3.76 12.93 12.49; Si81 4.60 11.66 13.03; O85 6.62 13.62 12.92; F101 3.62 10.55 13.55; C105 6.66 14.10 14.18; O106 5.90 14.84 14.67; F107 5.44 11.95 14.33; F108 7.73 13.60 14.81"}, "run_times": ["search for the lowest product with the learned potential PET-MAD and D3(BJ) (108 atoms): 413 s on 16 vCPUs (AMD EPYC).", "search for the step's paths with the learned potential PET-MAD and D3(BJ) (108 atoms): 1,390 s on 16 vCPUs (AMD EPYC).", "starts for a second search with the learned potential PET-MAD and D3(BJ) (108 atoms): 471 s on 8 vCPUs (AMD EPYC).", "searches for saddles and their ends with a learned potential, and not DFT (108 atoms): 79 s on one shared H100.", "single points on a second search's paths with the learned potential PET-MAD and D3(BJ) (108 atoms): 34 s on 4 vCPUs (AMD EPYC).", "first guesses at the step's saddles with the learned potential PET-MAD and D3(BJ) (108 atoms): 377 s on 16 vCPUs (AMD EPYC).", "relaxations with a learned potential, and not DFT (108 atoms): 64 s on one shared H100.", "checks of the proposed structures with the learned potential PET-MAD and D3(BJ) (108 atoms): 24 s on 8 vCPUs (AMD EPYC).", "single points of a molecule or a capped cluster in HSE06-D3(BJ), ωB97M-V, r²SCAN+rVV10, in a triple-zeta basis, in PySCF, 5 runs (4 to 15 atoms): 21 to 128 s each on 8 vCPUs (AMD EPYC).", "CCSD(T) of a molecule or a capped cluster in a triple-zeta basis, with MP2 in a quadruple-zeta one, in PySCF, 2 runs (4 to 11 atoms): 21 to 132 s each on 8 vCPUs (AMD EPYC).", "CCSD(T) of a molecule or a capped cluster in a triple-zeta basis, with MP2 in a quadruple-zeta one, in PySCF, 3 runs (15 atoms): 598 to 1,343 s each on 16 vCPUs (AMD EPYC)."]}